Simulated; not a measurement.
{"formula": "Ba3Ce2O5F2", "space_group": "I4/mmm", "property": "magnetic ground state among collinear orders", "method": {"name": "r²SCAN+U (U = 1 eV on Ce)", "program": "dft", "known_error": "On oxides and halides of Ce and uranium we have tested it on only two measured magnets, which are too few to give its error."}, "notes": ["The moments are spins alone, and a site's is that within a sphere whose radius is about 0.4 of its atom's shortest bond.", "In our tests on UO₂, CeO₂ and CeF₃, the gap in r²SCAN+U was about 1 to 3 eV too narrow (against the measured gaps in Chen and Kaltsoyannis, J. Phys. Chem. C 126, 11426, 2022; Lukens et al., Chemical Science, 2023; and Itoh et al., Journal of Luminescence, 2009)."], "caution": "Some of these results are doubtful; see the notes after them.", "structure": {"cell": {"a": 4.562, "c": 23.204}, "sites": [["Ba", "2a", 0, 0, 0], ["Ba", "4e", 0, 0, 0.178], ["Ce", "4e", 0, 0, 0.4015], ["O", "2b", 0, 0, 0.5], ["O", "8g", 0, 0.5, 0.1131], ["F", "4e", 0, 0, 0.2896]], "relaxed_in": "r²SCAN+U (U = 1 eV on Ce)", "starting_structure": "a calculated one from the Alexandria database"}, "values": {"magnetic_order": "antiferromagnetic", "kind_of_order_is_decided_in_this_method": false, "net_moment_μB_per_formula_unit": 0.0, "site_moments_μB": {"Ce": [0.89, -0.89]}, "list_of_orders": [{"order": "the ground state's order (spins opposed in all of the Ce–Ce pairs at 4.56 Å and half at 7.74 Å)", "energy_meV_per_magnetic_atom": -0.7}, {"order": "spins opposed in 4/5 of the Ce–Ce pairs at 4.56 Å and half at 7.74 Å", "energy_meV_per_magnetic_atom": -0.6}, {"order": "spins opposed in 3/5 of the Ce–Ce pairs at 4.56 Å and half at 7.74 Å", "energy_meV_per_magnetic_atom": -0.3}, {"order": "spins opposed in 2/5 of the Ce–Ce pairs at 4.56 Å and half at 7.74 Å", "energy_meV_per_magnetic_atom": -0.2}, {"order": "parallel spins", "energy_meV_per_magnetic_atom": 0}]}, "ground_state": {"method": "r²SCAN+U", "program": "dft", "energy_above_hull_meV_per_atom": 106}, "notes_on_the_results": {"notes": ["By their coarse meshes of k-points, the list's energies can be several meV off.", "The lowest orders that were compared lie within 1 meV per magnetic atom of each other, so in this method the crystal would order only below about 10 K, if at all, unless other pairs of spins couple more strongly.", "The magnetic order is undecided, since the lowest states are too close to rank with confidence. One of them has a net moment of 2.0 μB per formula unit, and the values are for another. Spins are opposed in all of the Ce–Ce pairs at 4.56 Å and in none at 6.45 Å. The pairs that O bridges at over 140° are Ce–O–Ce at 4.56 Å (163 to 180°), all opposed.", "This is the lowest state found from nine collinear starts. The list's distances and energies, per Ce, are from rougher runs with fewer k-points, on the structure relaxed from parallel spins. With the full k-points, and relaxed only where that promised a gain, this state lies 0.7 meV per Ce below parallel spins. Relaxing this order promised next to no gain, so its structure is the one to which the parallel start relaxed. The list leaves out further states, from 0.0 up.", "The electrons with a U may settle in several states, and this is the lowest that a search found in this cell. The moment on Ce is the spin alone, without the orbital moment, which opposes the spin and is usually larger. A run that starts from free atoms' orbitals, with high parallel spins, ends instead in a metal. That lies 84 meV per atom above the lowest state that a search of the orbitals finds, with both on a starting guess that a learned potential had relaxed and DFT hadn't."]}}